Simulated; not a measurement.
{"title": "Cl* + H* → HCl(g), at the two atoms of one dimer (Si–Cl and Si–H) on otherwise H-covered Si(001)-2×1, with one Sb atom just under the site", "sort": "recombinative desorption", "process": "epitaxy on Si from the vapour, or its doping, pretreatment or contamination", "equation": "Cl* + H* → HCl(g)", "surface": "H-covered Si(001)-2×1, with one Sb atom just under the site: rows of dimers, eight to a cell. Each dangling bond bears H, except at the reacting site. The site is the two atoms of one dimer (Si and Si), of which the first bears Cl and the second H. In the equation, * marks a group on the surface.", "series": [{"series": "recombinative desorption, as a guest atom changes (reaction: Cl* + H* → HCl(g); crystal: Si; face: (001)-2×1; cover of the other sites: H; at the two atoms of one dimer (Si–Cl and Si–H))", "what_changes": "a guest atom", "here": "with one Sb atom just under the site"}, {"series": "recombinative desorption, as the reaction changes (crystal: Si; face: (001)-2×1; cover of the other sites: H; site: the two atoms of one dimer; a guest atom: with one Sb atom just under the site)", "what_changes": "the reaction", "here": "Cl* + H* → HCl(g), at the two atoms of one dimer (Si–Cl and Si–H)"}, {"series": "recombinative desorption, as the cover of the other sites changes (reaction: Cl* + H* → HCl(g); crystal: Si; face: (001)-2×1; a guest atom: with one Sb atom just under the site; at the two atoms of one dimer (Si–Cl and Si–H))", "what_changes": "the cover of the other sites", "here": "H"}, {"series": "recombinative desorption, as the site changes (reaction: Cl* + H* → HCl(g); crystal: Si; face: (001)-2×1; cover of the other sites: H; a guest atom: with one Sb atom just under the site)", "what_changes": "the site", "here": "at the two atoms of one dimer (Si–Cl and Si–H)"}], "method": {"slab": "The slab has 7 atomic layers, and was built at the bulk's r²SCAN+rVV10 lattice constants. Its lowest two layers are held, as is the underside's ending of H. The top's reconstruction and cover were chosen, and weren't tested against others. For this record DFT relaxed all but the 64 held atoms of the slab's 160 (Si₁₁₁SbH₄₇Cl), in a periodic cell of 15.37 by 15.37 Å at 90° (2.36 nm²) that is 25 Å high.", "dft": "Plane-wave PAW DFT in our DFT code, with a cutoff of 510 eV (around which the plane waves fade out), the single k-point (0.25, 0.25), Gaussian smearing of 0.02 eV and a dipole correction. Each gas is one molecule in a box, at the same cutoff. Structures were converged on r²SCAN+rVV10's own forces, to 0.03 eV/Å unless a doubt says otherwise, by our optimiser, in which a learned potential only chooses the next point. Each energy is then a single point with a search for lower electronic states, magnetic ones included. The values in HSE06-D3(BJ), rev-vdW-DF2 and RPBE are such single points on r²SCAN+rVV10's structures, and not those methods' own minima or saddles. RPBE has no dispersion term, so can put a state that dispersion binds, as it does a large adsorbed molecule, far too high.", "search": "Paths were searched with the potential PET-MAD (PET-MAD-S 1.6, learned from r²SCAN without spin), with D3(BJ) added. From 3 choices of reacting atoms it relaxed 95 poses with the bonds half made, tried to climb from 3 of them to saddles, and drove the bonds from 10 other starts, and found 11 paths, repeats included. One of the lowest paths was then tried in DFT. Each saddle has a negative curvature in DFT, and was followed down on both sides. A lower path, or another reaction altogether, may exist.", "zero_point_terms": "They are harmonic, from the vibrations of 8 atoms at and around the reacting bonds, with all the others held. Each is for r²SCAN+rVV10's own states, and needn't suit a method whose value is between others.", "warnings": "The optimiser's points go through the program's interface for dynamics, which can warn of a trajectory's energy whenever the search jumps to an unrelated structure. A real change of electronic state at a given structure shows against its single point, and is then listed as a doubt."}, "known_errors": ["This sort of step missed our check against measurements. Against 6 measured barriers to the desorption of H₂ from Si, Ge and diamond, and of HCl and HBr from Ge, with zero-point terms added and the lowest of our mechanisms for each, r²SCAN+rVV10 was off by 0.33 eV on average (15% of their mean size), and too high in 4. On the same structures the error was 0.34 eV (15%) in HSE06-D3(BJ), 0.43 eV (19%) in rev-vdW-DF2, 0.49 eV (21%) in RPBE. Of 8 differences over 0.3 eV between those cases, r²SCAN+rVV10 had the right sign in 8, and was off by 0.63 eV (39%) on average. Most of the references rest on desorption peaks with an assumed prefactor, and are uncertain by about 15%. The largest misses, on diamond, are each for one mechanism. ", "In 94 random steps of this kind, a second search with two to four times the tries found a path more than 0.1 eV lower, or one with no barrier, in 6, where barriers averaged 1.0 eV. Six slower ones hadn't ended, and neither search can find a mechanism that wasn't among its routes.", "On our structures, mostly of non-metals, VASP's single points repeated 133 of r²SCAN+rVV10's barriers to 0.008 eV on average (1% of their mean size), and 159 reaction energies to 0.012 eV (1%). A finer k-mesh moved such values by under 0.01 eV on average (under 1%), and by 0.17 eV at most.", "Energies are electronic ones, extrapolated to no smearing, with no zero-point, thermal or entropy terms and no spin–orbit coupling. They hold for this slab and coverage, and the slab's size wasn't varied for this case."], "reacting_bonds": {"site_and_mechanism": "the two groups join and leave", "bonds_to_form": ["Cl160–H159"], "bonds_to_break": ["Si12–H159"], "pairs_that_the_search_drew_together": ["Si11–H159"], "bonds_free_to_break_or_stay": ["Si11–Cl160"]}, "outcome": "One saddle was found on the path. The path's largest rise is from the surface before the step to the products apart.", "values": [{"quantity": "barrier", "definition": "The energy of the saddle less that of the surface before the step.", "eV": {"r²SCAN+rVV10": 2.02, "HSE06-D3(BJ)": 2.0, "rev-vdW-DF2": 1.92, "RPBE": 1.93}, "agreement": "The slab's 3 methods with dispersion span 0.10 eV, or 5% of r²SCAN+rVV10's value.", "zero_point_term_to_add_eV": {"r²SCAN+rVV10": -0.12}}, {"quantity": "reverse barrier", "definition": "The energy of the saddle less that of the path's end.", "eV": {"r²SCAN+rVV10": 0.09, "HSE06-D3(BJ)": 0.23, "rev-vdW-DF2": 0.1, "RPBE": 0.21}, "agreement": "The slab's 3 methods with dispersion span 0.14 eV.", "zero_point_term_to_add_eV": {"r²SCAN+rVV10": -0.06}}, {"quantity": "largest rise", "definition": "Each method's own largest rise from one state to a later one, between the reactants and the products, among the states that it calculated. In r²SCAN+rVV10 it's from the surface before the step to the products apart.", "eV": {"r²SCAN+rVV10": 2.07, "HSE06-D3(BJ)": 2.0, "rev-vdW-DF2": 1.94, "RPBE": 1.93}, "agreement": "The slab's 3 methods with dispersion span 0.13 eV, or 6% of r²SCAN+rVV10's value.", "zero_point_term_to_add_eV": {"r²SCAN+rVV10": -0.07}}, {"quantity": "reaction energy", "definition": "The energy of the products apart less that of the surface before the step. It's negative where the step releases energy. The surface after is the lowest of 3 relaxed forms.", "eV": {"r²SCAN+rVV10": 2.07, "HSE06-D3(BJ)": 1.92, "rev-vdW-DF2": 1.94, "RPBE": 1.58}, "agreement": "The slab's 3 methods with dispersion agree on the sign, and span 0.15 eV, or 7% of r²SCAN+rVV10's value. RPBE, without dispersion, has the same sign as r²SCAN+rVV10.", "zero_point_term_to_add_eV": {"r²SCAN+rVV10": -0.07}}, {"quantity": "reaction energy before anything leaves", "definition": "The energy of the path's end less that of the surface before the step.", "eV": {"r²SCAN+rVV10": 1.93, "HSE06-D3(BJ)": 1.77, "rev-vdW-DF2": 1.82, "RPBE": 1.72}, "agreement": "The slab's 3 methods with dispersion agree on the sign, and span 0.16 eV, or 8% of r²SCAN+rVV10's value. RPBE, without dispersion, has the same sign as r²SCAN+rVV10.", "zero_point_term_to_add_eV": {"r²SCAN+rVV10": -0.05}}, {"quantity": "desorption energy of what leaves", "definition": "The energy of the products apart less that of the path's end. It includes the surface's relaxation afterwards, and no barrier to it was searched for.", "eV": {"r²SCAN+rVV10": 0.13, "HSE06-D3(BJ)": 0.15, "rev-vdW-DF2": 0.12, "RPBE": -0.14}, "agreement": "The slab's 3 methods with dispersion agree on the sign, and span 0.03 eV, or 23% of r²SCAN+rVV10's value. RPBE, without dispersion, has the opposite sign to r²SCAN+rVV10.", "zero_point_term_to_add_eV": {"r²SCAN+rVV10": -0.02}}], "rate_constants": {"about": "log₁₀ of rates in s⁻¹ over one saddle at one site, by harmonic transition-state theory. Each takes its method's energies, and r²SCAN+rVV10's quantum vibrations of the atoms that the zero-point terms cover, with those under 50 cm⁻¹ raised to that. The spread is that of the methods with dispersion. It isn't the whole error, since tunnelling, other paths, anharmonic motion and the other atoms' entropy are left out. None is given where a barrier is too low for the theory, or from a molecule that the method binds by under 3kT. They haven't been checked against measurements, and aren't rates of growth or etching.", "tables": [{"of": "From the surface before the step over the saddle.", "rates": [{"celsius": 400, "log10_per_second": {"r²SCAN+rVV10": -0.9, "HSE06-D3(BJ)": -0.8, "rev-vdW-DF2": -0.1, "RPBE": -0.3}, "spread_in_decades": 0.8}, {"celsius": 600, "log10_per_second": {"r²SCAN+rVV10": 2.4, "HSE06-D3(BJ)": 2.5, "rev-vdW-DF2": 3.0, "RPBE": 2.9}, "spread_in_decades": 0.6}, {"celsius": 800, "log10_per_second": {"r²SCAN+rVV10": 4.6, "HSE06-D3(BJ)": 4.6, "rev-vdW-DF2": 5.0, "RPBE": 5.0}, "spread_in_decades": 0.4}, {"celsius": 1000, "log10_per_second": {"r²SCAN+rVV10": 6.0, "HSE06-D3(BJ)": 6.1, "rev-vdW-DF2": 6.4, "RPBE": 6.3}, "spread_in_decades": 0.4}]}]}, "states": {"about": "All of these are r²SCAN+rVV10's, unless a key names another method. An atom's number is its place in the cell, and a bonded neighbour is any atom within about 1.3 times the sum of the covalent radii, which at a saddle can be a mere contact. Energies count from the surface before the step, with any arriving gas far away. An imaginary wavenumber is from DFT's curvature along a direction that the optimiser's model gave, so its size is a lower limit. Stiff vibrations are the harmonic ones above 1300 cm⁻¹, of the atoms around the reacting bonds alone. Bader's charges are left out where their basins were doubtful, and on a slab with covalent bonds between like atoms, where their signs can mislead. Löwdin's are on another scale, and are too positive by the electrons that their orbitals miss, as their mean shows. Atoms' moments are Hirshfeld's. A slab's gap and edges are those of the whole thin slab at its k-points, surface states and underside included, so they aren't the material's own. Those points omit Γ, so they can overstate even the slab's gap, and serve only to compare states. Where a molecule has no bound empty level, its LUMO is a state of its box. The dipole is the whole cell's, and is positive where its positive end is on top.", "in_order": [{"state": "the surface before the step", "is": "a minimum", "energy_eV": 0.0, "lengths_Å": {"Cl160–H159": 3.72, "Si12–H159": 1.49, "Si11–H159": 3.19, "Si11–Cl160": 2.08}, "stiff_vibrations_per_cm": [2164], "bonded_neighbours_Å": {"Si11": "Cl160 2.08, Si27 2.32, Si12 2.37, Sb23 2.61", "Si12": "H159 1.49, Si28 2.34, Si11 2.37, Si24 2.37", "H159": "Si12 1.49", "Cl160": "Si11 2.08"}, "loewdin_charges_e": {"Si11": 0.34, "Si12": 0.15, "H159": -0.04, "Cl160": -0.23, "mean of all atoms": 0.04}, "moments_muB": {"cell": 1.0}, "gap_eV": {"r²SCAN+rVV10": 0.26, "HSE06-D3(BJ)": 0.41}, "band_edges_from_the_vacuum_eV": {"r²SCAN+rVV10": {"highest_filled": -3.81, "lowest_empty": -3.56}, "HSE06-D3(BJ)": {"highest_filled": -3.78, "lowest_empty": -3.37}}, "dipole_e_Å": 0.11}, {"state": "the path's start", "is": "a minimum", "energy_eV": 0.0, "lengths_Å": {"Cl160–H159": 3.72, "Si12–H159": 1.49, "Si11–H159": 3.19, "Si11–Cl160": 2.08}}, {"state": "the saddle", "is": "a saddle", "energy_eV": 2.02, "lengths_Å": {"Cl160–H159": 1.61, "Si12–H159": 1.73, "Si11–H159": 2.86, "Si11–Cl160": 3.37}, "angles_deg": {"Si12–H159–Cl160": 143, "Si11–Cl160–H159": 58}, "imaginary_wavenumber_per_cm": 614, "bonded_neighbours_Å": {"Si11": "Si27 2.35, Si12 2.40, Sb23 2.57", "Si12": "H159 1.73, Si28 2.37, Si24 2.37, Si11 2.40", "H159": "Cl160 1.61, Si12 1.73", "Cl160": "H159 1.61"}, "loewdin_charges_e": {"Si11": 0.09, "Si12": -0.06, "H159": 0.12, "Cl160": -0.41, "mean of all atoms": 0.04}, "moments_muB": {"cell": 1.0, "Si11": 0.58}, "gap_eV": {"r²SCAN+rVV10": 1.21, "HSE06-D3(BJ)": 1.54}, "dipole_e_Å": -0.42}, {"state": "the path's end", "is": "a minimum", "energy_eV": 1.93, "lengths_Å": {"Cl160–H159": 1.34, "Si12–H159": 2.21, "Si11–H159": 3.15, "Si11–Cl160": 3.87}, "stiff_vibrations_per_cm": [2064], "bonded_neighbours_Å": {"Si11": "Si27 2.35, Si12 2.40, Sb23 2.57", "Si12": "Si28 2.37, Si24 2.39, Si11 2.40", "H159": "Cl160 1.34", "Cl160": "H159 1.34"}, "loewdin_charges_e": {"Si11": 0.05, "Si12": -0.19, "H159": 0.2, "Cl160": -0.26, "mean of all atoms": 0.04}, "moments_muB": {"cell": 1.0, "Si11": 0.58}, "gap_eV": {"r²SCAN+rVV10": 1.14, "HSE06-D3(BJ)": 1.45}, "dipole_e_Å": -0.26}, {"state": "the surface after the step", "is": "a minimum", "bonded_neighbours_Å": {"Si11": "Si27 2.41, Si12 2.44, Sb23 2.62", "Si12": "Si28 2.34, Si24 2.36, Si11 2.44"}, "loewdin_charges_e": {"Si11": -0.17, "Si12": 0.02, "mean of all atoms": 0.04}, "moments_muB": {"cell": 1.0, "Si12": 0.58}, "gap_eV": {"r²SCAN+rVV10": 1.12, "HSE06-D3(BJ)": 1.43}, "band_edges_from_the_vacuum_eV": {"r²SCAN+rVV10": {"highest_filled": -4.86, "lowest_empty": -3.74}, "HSE06-D3(BJ)": {"highest_filled": -5.01, "lowest_empty": -3.58}}, "dipole_e_Å": 0.05}, {"state": "the leaving gas", "is": "a molecule of HCl", "lengths_Å": {"Cl160–H159": 1.28}, "stiff_vibrations_per_cm": [2970], "bonded_neighbours_Å": {"H159": "Cl160 1.28", "Cl160": "H159 1.28"}, "loewdin_charges_e": {"H159": 0.28, "Cl160": -0.19, "mean of all atoms": 0.05}, "homo_lumo_gap_eV": {"r²SCAN+rVV10": 7.77, "HSE06-D3(BJ)": 8.29}}]}, "structures": {"about": "Positions in Å of the reacting groups and the atoms that hold them, with the vacuum along +z. The slab is periodic in its plane, so two bonded atoms may be printed a cell apart. The minima and saddles are r²SCAN+rVV10's.", "the path's start": "Si11 8.60 7.95 15.14; Si12 10.95 7.74 15.03; Sb23 7.65 5.76 14.07; Si24 11.45 5.77 13.83; Si27 7.83 9.67 13.77; Si28 11.47 9.63 13.76; H159 11.52 7.75 16.41; Cl160 7.87 8.01 17.08", "the saddle": "Si11 8.59 7.90 15.12; Si12 10.98 7.72 15.18; Sb23 7.75 5.79 13.92; Si24 11.43 5.81 13.84; Si27 7.81 9.65 13.77; Si28 11.45 9.59 13.81; H159 10.78 7.02 16.75; Cl160 9.87 5.99 17.59", "the path's end": "Si11 8.66 7.90 15.11; Si12 11.05 7.72 15.28; Sb23 7.75 5.81 13.91; Si24 11.42 5.85 13.85; Si27 7.82 9.65 13.78; Si28 11.43 9.55 13.82; H159 10.69 6.78 17.24; Cl160 10.10 5.97 18.13"}, "run_times": ["relaxations with the learned potential PET-MAD and D3(BJ) (160 atoms): 51 s on 8 vCPUs (AMD EPYC).", "search for the step's paths with the learned potential PET-MAD and D3(BJ) (160 atoms): 3,274 s on 16 vCPUs (AMD EPYC).", "r²SCAN+rVV10 relaxation in our DFT code, with the learned potential PET-MAD choosing the steps, 4 runs (158 to 160 atoms): 315 to 440 s each on 16 vCPUs (AMD EPYC).", "r²SCAN+rVV10 single point in our DFT code, with a search for lower electronic states, 7 runs (158 to 160 atoms): 198 to 509 s each on 16 vCPUs (AMD EPYC).", "r²SCAN+rVV10 search for saddles and their ends in our DFT code, with the learned potential PET-MAD choosing the steps (160 atoms): 1,994 s on 16 vCPUs (AMD EPYC).", "r²SCAN+rVV10 relaxation of a molecule in our DFT code, with the learned potential PET-MAD choosing the steps (2 atoms): 19 s on 8 vCPUs (Intel Xeon).", "r²SCAN+rVV10 single point of a molecule in our DFT code, with a search for lower electronic states (2 atoms): 19 s on 8 vCPUs (Intel Xeon).", "rev-vdW-DF2 single point of a molecule in our DFT code, with a search for lower electronic states (2 atoms): 13 s on 8 vCPUs (AMD EPYC).", "RPBE single point of a molecule in our DFT code, with a search for lower electronic states (2 atoms): 7 s on 8 vCPUs (AMD EPYC).", "HSE06-D3(BJ) single point of a molecule in our DFT code, with a search for lower electronic states (2 atoms): 14 s on 8 vCPUs (AMD EPYC).", "rev-vdW-DF2 single point in our DFT code, with a search for lower electronic states (160 atoms): 349 s on 16 vCPUs (Intel Xeon).", "RPBE single point in our DFT code, with a search for lower electronic states (160 atoms): 260 s on 16 vCPUs (AMD EPYC).", "HSE06-D3(BJ) single point in our DFT code, with a search for lower electronic states (160 atoms): 26 s on one H200.", "rev-vdW-DF2 single points on 3 structures in our DFT code, with a search for lower electronic states (160 atoms): 397 s on 16 vCPUs (AMD EPYC).", "RPBE single points on 3 structures in our DFT code, with a search for lower electronic states (160 atoms): 300 s on 16 vCPUs (AMD EPYC).", "HSE06-D3(BJ) single points on 3 structures in our DFT code, with a search for lower electronic states (160 atoms): 69 s on one H200.", "r²SCAN+rVV10 force constants by finite differences in our DFT code, 4 runs (158 to 160 atoms): 1,368 to 1,802 s each on 16 vCPUs (AMD EPYC).", "r²SCAN+rVV10 force constants by finite differences in our DFT code (2 atoms): 27 s on 8 vCPUs (AMD EPYC)."]}